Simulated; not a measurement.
{"step": "Ru(cymene)(chd)* → Ru(cyclo[CH2CHCHCHCHCH])(cymene)* + H*", "covered_by": "CO*, 10 in the cell, or 5.9 a nm²", "abbreviations": {"cymene": "p-cymene, C10H14", "chd": "1,3-cyclohexadiene, C6H8"}, "face": "Ru(10-15)", "about": "Part of a network of reactions for the thermal atomic layer deposition of Ru on itself. The slab was cut from the crystal at rev-vdW-DF2's lattice (a = 2.711, c = 4.276 Å), and is 7.2 Å thick, with its lowest 50% of atoms held. It has narrow (0001) terraces, between steps of both close-packed sorts. In rev-vdW-DF2's tests of this slab with Cl, CO and an adatom, a finer k-mesh than the energies' moved an energy of adsorption by up to 0.01 eV (0.6%), a wider cell (where the site was the same) by 0.01 eV (0.6%), and more held layers by 0.13 eV (7.0%), where the percentages are of those energies' mean size.", "method": "Plane-wave PAW DFT in our DFT code. rev-vdW-DF2 made the structures and vibrations, from starts that learned potentials proposed, and r²SCAN+rVV10, optB88-vdW and RPBE are single points on those structures. optB88-vdW is close kin to rev-vdW-DF2, so their agreement shows little. RPBE has no dispersion, so it binds large fragments too weakly, to the slab and to each other. A star marks what is adsorbed. Energies are electronic, with no zero-point energy unless they say so. PET-MAD ran with D3 dispersion. The slab is Ru100, with its lowest 50 atoms held, in a cell of 1.69 nm² by 25 Å, with a dipole correction. Its k-mesh is 2×2 shifted for structures and 2×2 shifted for energies, which are extrapolated from a Gaussian smearing of 0.2 eV. Each energy had a search for lower electronic states. rev-vdW-DF2's also tested for a magnet, and the other methods have spin only where it found one. In a bond or a structure the slab's atoms are marked (s) and the layer's (l), and z is from the slab's highest atom under the layer alone. Atoms count as bonded within 1.22 times the sum of their covalent radii plus 0.1 Å, and hollows of different stacking aren't told apart. Wavenumbers are with the slab held still, so by the reduced mass the stretch of a bond to one of its atoms is too low, by up to about half where that atom is much the lighter. The layer is held still too, so the stretch of a heavy atom's bond to one of its light atoms can be several times too low. The layer's copies are spectators, and whatever the equation names is added to them. Every structure has that same count, which stay whole on the slab but are arranged anew, and its energy is taken against the layer alone, as its own search arranged it, which needn't be the lowest way. What is added can squeeze the spectators into the rest of a small cell, which can cost more than on a wide face at this coverage. Only a metal atom that is added, bare or in a complex, may bond to spectators, and not if one of its ligands is their like. Any other bond to one counts as another species, and so as another step. Whether such a layer would form, or last at a process's temperature, isn't tested here. Each reactant and product is at its lowest found, in a cell of its own with the whole layer. But Ru(cymene)(chd)* was sought by landing the free molecule, so a lower form may lie behind a barrier. A path may pass through such a form, and the values still count from the given one.", "the_layer_alone_in_rev-vdW-DF2": {"copies_by_their_bonds": {"C to 2 Ru": 10}}, "search": "The learned potential PET-MAD began 18 scans and 40 guesses with the bonds half made, tried tops in 64 further arrangements of the spectators, and refined the lowest. DFT tried 3 of its lowest paths, and a lower one may exist. Moves between sites, of the spectators too, are taken to be faster than the step.", "known_errors": ["Against 15 barriers of small molecules on Ru, Rh, Ir and NiAl, derived from measurements (three are those of functionals that match molecular beams, one of them RPBE), the mean absolute error was 0.41 eV (46% of the mean size) in rev-vdW-DF2, 0.50 (55%) in r²SCAN+rVV10, 0.35 (39%) in optB88-vdW and 0.16 (18%) in RPBE. On average rev-vdW-DF2 put the 7 from the gas 0.56 eV (77%) too low, the 5 splittings on the surface 0.29 eV (31%) too low and the 3 recombinations 0.28 eV (22%) too high. In rev-vdW-DF2, 29 differences between them of over 0.2 eV (0.87 on average) were 58% off, and 86% had the right sign. So rev-vdW-DF2 missed our pass mark (0.2 eV and 25%, with differences under 50% off and 85% right in sign). RPBE met it. Trends between faces are barely tested. No measured case had a halogen, a precursor or a large ligand, or was on Mo or a silicide.", "In all 26 whole reactions that were checked against tabulated enthalpies (of metal halides, carbonyls and RuO₄), all four methods put the way from the gaseous precursor to the film too far uphill, by a mean 1.6 to 1.9 eV a molecule (47% to 57% of the mean size). Their spread doesn't show this error, and how it's shared among the steps is unknown.", "That check is of clean faces. Among spectators only two values were checked, water's binding among O on Ru and CO's barrier to burning among O on Rh (with 0.44 of a layer, against the measured 0.5), and the mean absolute error was 0.18 eV (20% of the mean size) in rev-vdW-DF2, 0.33 (37%) in r²SCAN+rVV10, 0.18 (21%) in optB88-vdW and 0.27 (30%) in RPBE. These are too few for a pass.", "A lower arrangement may exist. A fragment that is no step's reactant has seldom had such a start.", "Of 161 random states and tops on covered faces, a search twice as long from another seed found one lower by over 0.1 eV for 29 (18%), by 1.12 eV at most, and only a higher one for 25. It found one for 1 of the 2 that had none.", "In 14 random cases with no spin in the narrower cells, VASP's r²SCAN+rVV10 gave the saddles' heights over their two ends within 0.008 eV of this program's on average (1.0% of their mean size), and 0.04 eV at worst."], "outcome": "The top is a saddle that was converged on DFT's forces, with a negative curvature along its mode. DFT relaxations from its two sides gave the structures before and after it. Those could stop at 0.05 eV/Å, so either may be a shelf and no true minimum.", "top_above_the_reactants_eV": {"covered": {"rev-vdW-DF2": 0.37, "r²SCAN+rVV10": 0.36, "optB88-vdW": 0.65, "RPBE": 0.55, "range": "0.29 eV, 60% of their mean size (0.29 eV without RPBE)"}, "clean": {"rev-vdW-DF2": 0.08, "r²SCAN+rVV10": 0.05, "optB88-vdW": 0.15, "RPBE": 0.2}}, "top_above_the_free_molecule_eV": {"covered": {"rev-vdW-DF2": -3.89, "r²SCAN+rVV10": -4.88, "optB88-vdW": -3.61, "RPBE": 1.87, "range": "6.75 eV, 189% of their mean size (1.27 eV without RPBE)", "signs": "differ, but only by RPBE's"}, "clean": {"rev-vdW-DF2": -5.59, "r²SCAN+rVV10": -6.35, "optB88-vdW": -5.35, "RPBE": -1.85}}, "rise_of_the_top_from_the_clean_face_eV": {"rev-vdW-DF2": 1.7, "r²SCAN+rVV10": 1.47, "optB88-vdW": 1.75, "RPBE": 3.71, "range": "2.24 eV, 104% of their mean size (0.28 eV without RPBE)", "signs": "agree"}, "rates": {"about": "By transition-state theory, at kT/h over the highest in free energy of the top and the two sides, with no tunnelling, diffusion or count of equivalent paths. Where two fragments meet, a constant is per site, and is to be multiplied by both coverages. The adsorbate's atoms vibrate harmonically on a rigid slab, with imaginary modes and those under 50 cm⁻¹ raised to that, which understates the entropy of what is loosely bound. They leave out the layer's own vibrations and the entropy of its arrangements. The products apart have no energy here, so no rise to them is counted.", "°C": [200, 300, 400], "forward": {"rev-vdW-DF2_zero_point_change_to_the_top_eV": -0.1, "rev-vdW-DF2_prefactor_over_the_top_at_300_°C_per_s": "8.8e+12", "log10_rate_constant_per_s": {"rev-vdW-DF2": [10.0, 10.5, 10.9], "r²SCAN+rVV10": [10.1, 10.6, 11.0], "optB88-vdW": [7.0, 8.1, 8.9], "RPBE": [8.0, 8.9, 9.6], "range": [3.1, 2.5, 2.1], "range_without_RPBE": [3.1, 2.5, 2.1]}}, "from_the_gas": {"about": "Of an ideal gas that is trapped at every collision, and then either leaves or takes this step, on 15 sites a nm². It assumes a free way to where the path begins, which may be a ready hole in the layer, so the real chance may be orders of magnitude lower.", "collisions_per_site_and_s_at_10_Pa": [4500.0, 4100.0, 3800.0], "log10_chance_per_collision_if_the_way_in_is_free": {"rev-vdW-DF2": [0.0, 0.0, 0.0], "r²SCAN+rVV10": [0.0, 0.0, 0.0], "optB88-vdW": [0.0, 0.0, 0.0], "RPBE": [-26.1, -22.8, -20.5], "range": [26.1, 22.8, 20.5], "range_without_RPBE": [0.0, 0.0, 0.0]}}}, "in_rev-vdW-DF2": {"apart": {"Ru(cymene)(chd)*": "Ru to 5 Ru; C to 1 Ru (×9)", "H*": "H to 3 Ru"}, "along_the_path": {"before": {"eV_against_the_top_on_the_structures_mesh": -0.02, "parting_C32–H34_Å": 1.25, "bonded": "Ru to 5 Ru; C to 1 Ru (×9); C to 2 Ru; H to 1 Ru (×2)"}, "top": {"eV_against_the_top_on_the_structures_mesh": 0.0, "parting_C32–H34_Å": 1.42, "bonded": "Ru to 5 Ru; C to 1 Ru (×9); C to 2 Ru; H to 1 Ru (×2)"}, "after": {"eV_against_the_top_on_the_structures_mesh": -0.35, "parting_C32–H34_Å": 2.22, "bonded": "Ru to 5 Ru; C to 1 Ru (×9); C to 2 Ru; H to 1 Ru; H to 3 Ru"}}, "at_the_top": {"bonds_to_the_slab_Å": {"Ru1–Ru(s)": [2.52, 2.56, 2.58, 2.61, 2.65], "C6–Ru(s)": [2.46], "C7–Ru(s)": [2.21], "C9–Ru(s)": [2.42, 2.46], "C11–Ru(s)": [2.15], "H17–Ru(s)": [2.01], "C22–Ru(s)": [2.42], "C26–Ru(s)": [2.25], "C28–Ru(s)": [2.18], "C30–Ru(s)": [2.22], "C32–Ru(s)": [2.28], "H34–Ru(s)": [1.74], "C38–Ru(s)": [2.21]}, "own_bonds_Å": {"C2–C6": 1.5, "C6–C7": 1.42, "C7–C9": 1.45, "C9–C11": 1.45, "C11–C12": 1.52, "C12–C14": 1.52, "C12–C18": 1.54, "Ru1–C22": 2.53, "C11–C22": 1.44, "Ru1–C24": 2.19, "C6–C24": 1.45, "C22–C24": 1.45, "C26–C28": 1.42, "C28–C30": 1.45, "C30–C32": 1.46, "C32–C35": 1.51, "Ru1–C38": 2.37, "C26–C38": 1.49, "C35–C38": 1.53, "Ru1–H39": 1.96}, "bader_charge_e": -0.09, "bader_charges_e": {"Ru1": 0.25, "C2": 0.03, "C6": -0.05, "C7": -0.1, "C9": -0.15, "C11": -0.08, "C12": 0.09, "C14": 0.03, "C18": 0.02, "C22": -0.12, "C24": -0.13, "C26": -0.11, "C28": -0.12, "C30": -0.1, "C32": -0.08, "C35": 0.05, "C38": -0.2}, "work_function_eV": {"the_layer_alone": 6.59, "with_it": 4.71}, "wavenumbers_cm-1": "643i 63 75 93 117 121 127 146 151 158 161 174 199 207 214 238 245 256 272 302 311 317 325 345 354 384 393 455 462 488 511 517 532 562 568 579 621 647 690 752 776 807 817 821 827 828 856 865 891 900 910 917 937 944 953 970 989 992 1004 1011 1042 1069 1072 1097 1103 1113 1121 1151 1162 1167 1186 1239 1245 1265 1277 1283 1299 1308 1318 1343 1347 1354 1357 1373 1381 1386 1410 1417 1422 1426 1429 1439 1443 1448 1458 1686 2546 2702 2860 2873 2914 2937 2939 2961 2968 2984 2993 3003 3028 3035 3037 3056 3059 3078 3080 3085 3087", "to_the_nearest_spectators_Å": ["H4–O(l) 2.26", "H23–O(l) 2.31", "H10–C(l) 2.41"], "structure_Å": "Ru1 0.00 0.00 0.50; C2 2.78 -1.40 3.02; H3 3.63 -1.92 2.55; H4 1.98 -2.13 3.16; H5 3.12 -1.06 4.01; C6 2.35 -0.20 2.23; C7 3.36 0.62 1.67; H8 4.41 0.34 1.81; C9 3.08 2.01 1.34; H10 3.95 2.67 1.22; C11 1.87 2.65 1.83; C12 2.01 4.02 2.47; H13 2.72 4.60 1.84; C14 0.72 4.80 2.60; H15 0.89 5.74 3.15; H16 -0.09 4.25 3.10; H17 0.33 5.17 1.62; C18 2.66 3.84 3.86; H19 2.86 4.82 4.31; H20 1.99 3.28 4.53; H21 3.61 3.29 3.79; C22 0.79 1.75 2.15; H23 -0.13 2.19 2.54; C24 1.03 0.34 2.40; H25 0.39 -0.15 3.15; C26 -3.44 -0.25 1.75; H27 -3.63 0.78 2.04; C28 -4.39 -1.26 2.06; H29 -5.36 -0.98 2.48; C30 -4.00 -2.66 2.07; H31 -4.76 -3.36 2.42; C32 -2.60 -3.02 2.21; H33 -2.41 -3.88 2.87; H34 -2.05 -3.79 1.14; C35 -1.63 -1.87 2.38; H36 -1.66 -1.56 3.45; H37 -0.60 -2.21 2.17; C38 -2.03 -0.68 1.50; H39 -1.44 0.25 1.80; Ru(s) -0.79 1.23 -1.63; Ru(s) 0.52 -1.22 -1.64; Ru(s) -2.04 -1.01 -0.68; Ru(s) 1.21 2.25 -0.18; Ru(s) 2.50 -0.15 -0.22; Ru(s) 3.74 2.11 -1.02; Ru(s) -0.11 4.62 -0.27; Ru(s) -4.61 -0.85 -0.07; Ru(s) -3.31 -3.29 0.06; O(l) 1.36 -3.44 1.42; O(l) -2.00 3.07 1.52; C(l) 6.26 3.18 1.67"}}, "notes": ["In RPBE the reactant lies above the free molecule at this structure, so barriers and rates from that state mean little there."], "doubts": ["The barrier to getting through the layer from the gas has no estimate here, and may be what limits this step.", "Some of these results are doubtful; see the notes after them."], "notes_on_the_results": {"doubts": ["Ru(cymene)(chd)* has a ring that lies on the surface, and holds its Ru by only one carbon, so it's well on the way to splitting.", "Ru(cymene)(chd)* on the clean face has a ring that lies on the slab, and holds its Ru by only one carbon, so it's well on the way to splitting."]}, "run_times": ["a search for a fragment's layers with the learned potential PET-MAD (170 atoms): 7,143 s on 16 vCPUs (AMD EPYC).", "anneals by molecular dynamics, and relaxations with a learned potential, and not DFT (120 atoms): 60 s on one shared H100.", "relaxations with a learned potential, and not DFT (120 atoms): 2 s on one shared H100.", "rev-vdW-DF2 relaxation of a slab in our DFT code, 4 runs (120 atoms): 551 to 918 s each on 16 vCPUs (AMD EPYC, Intel Xeon).", "rev-vdW-DF2 single point on a slab in our DFT code, with a search for lower electronic states, 3 runs (120 to 159 atoms): 83 to 1,564 s each on 16 vCPUs (AMD EPYC, Intel Xeon).", "a search for a fragment's poses with the learned potential PET-MAD (139 atoms): 2,611 s on 16 vCPUs (AMD EPYC).", "a search for a step's saddles with the learned potential PET-MAD, 2 runs (139 to 159 atoms): 2,097 to 3,356 s each on 16 vCPUs (AMD EPYC, Intel Xeon).", "a search for a fragment's poses among spectators with the learned potential PET-MAD (159 atoms): 1,974 s on 16 vCPUs (AMD EPYC).", "rev-vdW-DF2 search for a saddle and its ends in our DFT code, with the learned potential PET-MAD choosing the steps (159 atoms): 4,635 s on 16 vCPUs (AMD EPYC).", "r²SCAN+rVV10 single point on a slab in our DFT code, with a search for lower electronic states, 2 runs (120 to 159 atoms): 351 to 1,995 s each on 16 vCPUs (AMD EPYC, Intel Xeon).", "optB88-vdW single point on a slab in our DFT code, with a search for lower electronic states, 2 runs (120 to 159 atoms): 107 to 231 s each on 16 vCPUs (AMD EPYC, Intel Xeon).", "RPBE single point on a slab in our DFT code, with a search for lower electronic states, 2 runs (120 to 159 atoms): 59 to 100 s each on 16 vCPUs (AMD EPYC).", "rev-vdW-DF2 force constants of an adsorbate by finite differences in our DFT code, 7 runs (159 atoms): 1,226 to 5,844 s each on 16 vCPUs (AMD EPYC, Intel Xeon)."]}